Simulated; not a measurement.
{"title": "Infrared bands before and after a step. First ligand exchange, on β-Si₃N₄(10-10) with 4.5 NH₂ and 4.5 NH per nm²: SiMe₃(NMe₂) binds at N–H and loses NMe₂ as HNMe₂", "sort": "first ligand exchange", "process": "Steps of this sort occur in an inhibitor's adsorption for area-selective deposition. These molecules and this surface are one of many combinations that were calculated for comparison, and need not be a working process.", "equation": "N–H* + SiMe₃(NMe₂) → N–SiMe₃* + HNMe₂", "notation": "A star marks what is bound to the surface. Me is methyl and NMe₂ is dimethylamido.", "surface": "β-Si₃N₄(10-10) with 4.5 NH₂ and 4.5 NH per nm²", "molecules": ["SiMe₃(NMe₂), (dimethylamino)trimethylsilane (DMATMS)", "HNMe₂, dimethylamine"], "series": [{"series": "on several surfaces: SiMe₃(NMe₂) binds at X–H and loses NMe₂ as HNMe₂", "what_changes": "the surface", "here": "β-Si₃N₄(10-10) with 4.5 NH₂ and 4.5 NH per nm²"}], "method": {"structures": "The slab was cut from the bulk crystal, with six planes of Si. Its lowest layers are held at the bulk's places, and their cut bonds are capped with H. Its top was annealed with the learned potential PET-MAD-S 1.6, and r²SCAN+rVV10 then chose among several forms. The cell has r²SCAN+rVV10's own lattice constants. A learned potential (or in a few steps a rule) proposed the step's product, and r²SCAN+rVV10 in our DFT code relaxed it and the surface before the step. Lower forms may exist. The periodic cell is 11.56 by 11.56 Å at 98°, with about 10 Å of vacuum along z. For this record each method relaxed all but the 48 held atoms again, in that same cell, by our quasi-Newton optimiser on VASP's forces, to 0.015 eV/Å unless a doubt says otherwise.", "dft": "Plane-wave PAW DFT in VASP 6.6.1, with a cutoff of 520 eV, the Γ point alone, Gaussian smearing of 0.01 eV, a dipole correction, and no spin unless a note says so. A value is r²SCAN+rVV10's unless it names another method.", "vibrations": "Each method's force constants are from central differences of its forces, at ±0.03 Å, or ±0.015 Å for an H on C, N, O, F or another H. Only the atoms whose positions are listed move: the added and the reacting groups, some other groups whose bond to H the step stretches, shortens or turns, and some of the atoms that hold them. The others are held in place, and atoms that a translation of the slab relates share their constants.", "bands": "A band gathers nearby modes with one assignment, and gives their summed intensity and their mean wavenumber, weighted by the intensities of r²SCAN+rVV10's modes. Another method's modes, and those with every moving H replaced by D, are matched by overlap, and left out where that is poor. Modes under 300 cm⁻¹ aren't given, nor the slab's own, nor most that are dark because like groups move out of phase. A band's coupling is the kinetic energy that the held neighbours would have as free masses, as a share of its own. It's stated from 4%, where the band is less sure, and the band is left out from 8%, or from 30% for a ligand's own motion. Some that are given still lie among the slab's own phonons, and would mix with them.", "assignments": "Our code makes the assignments, by each bond's share of the potential energy and the bends' kinetic energies. Shares are rough for bends, and for bonds in a ring or a bridge, so a name with a share under half is unsure too. “On” lists a group's bonded neighbours, and a dash says nothing of a bond's order. Symmetric and antisymmetric compare a bridge's bonds to like atoms, and otherwise the like bonds of the atom that is named first. A skeletal bend changes the directions of the named atom's bonds to heavy atoms. Its share is scaled down above 1100 cm⁻¹, where such motion is mostly recoil. A group is called hydrogen-bonded if its H points towards a C, N, O or F within 2.2 Å, and weakly so within 2.6 Å. Those limits are 2.3 and 2.9 Å for a heavier chalcogen or halogen, and 1.8 and 2.05 Å for a hydride. A force constant is the Cartesian one between the bond's two atoms, along the bond, and not a valence one.", "intensities": "An intensity is the usual double-harmonic one, per mole of cells, for only the named directions of the field. The normal one is from the slope of the whole cell's dipole, so it includes the slab's screening, and is that for a field in the vacuum. That slope is found from the forces in fields of ±0.1 V/Å in PBEsol, and otherwise from the displacements. The in-plane one sums both directions, from PBEsol's Born charges by perturbation theory, with no dipole correction. These are rough on so few k-points, and what their sum misses zero by is taken off the slab's own heavy atoms. ", "anharmonicity": "“With anharmonicity” is an estimate for stretches of H, which takes each bond as a Morse oscillator whose exponent is from DFT's forces at ±0.06 Å, with one exponent for all of a carbon's H. It's rough for hydrogen-bonded groups."}, "known_errors": ["Against 27 measured bands of groups on oxides and nitrides, mostly as powders or films, r²SCAN+rVV10's wavenumbers (with anharmonicity for stretches of H, and otherwise harmonic) are a median 1.5% off, or 27 cm⁻¹, with 11 too high. 25 are within 6%, and the worst is 9% off. Of 24 differences of 20 cm⁻¹ or more between like bands, 19 have the right sign, and their median error is 60%. 2 more measured bands couldn't be matched with a calculated one. 1 hadn't finished, and couldn't turn the verdict. That missed our marks, which were a median of 2.5%, nine in ten within 6%, four signs in five, and differences to 50%.", "Intensities weren't checked on surfaces. In 21 measured bands of 8 small gases, r²SCAN+rVV10's are a median 18% off, and lie between 0.7 and 1.6 times the measured ones, which are themselves unsure by 10 to 20%.", "The former's intensities of over 10 km/mol changed by a median of under 1% (at most 87%).", "The former's intensities of over 10 km/mol changed by a median 3% (at most 25%).", "Wavenumbers are unscaled, and are for this one structure at rest, with its periodic images moving in phase. Overtones, Fermi resonances, line widths, temperature, other conformers and sites, and coupling to groups that are held are all left out."], "before_the_step": {"moving_atoms": "Si₂N₂H₄", "modes_given": "10 of 24", "bands": [{"assignment": "antisymmetric N–H stretch of hydrogen-bonded NH₂ on Si", "at": "N103 N105", "modes": 2, "harmonic_per_cm": {"r²SCAN+rVV10": 3532, "rev-vdW-DF2": 3420, "PBEsol": 3439, "HSE06-D3(BJ)": 3583}, "with_anharmonicity_per_cm": 3372, "harmonic_with_D_per_cm": 2598, "normal_intensity_km_per_mol": {"r²SCAN+rVV10": 0.0, "rev-vdW-DF2": 0.1, "PBEsol": 1.0, "HSE06-D3(BJ)": 0.3}, "bond_Å": {"r²SCAN+rVV10": 1.015, "rev-vdW-DF2": 1.025, "PBEsol": 1.027, "HSE06-D3(BJ)": 1.013}, "force_constant_eV_per_Å2": 40.3}, {"assignment": "symmetric N–H stretch of hydrogen-bonded NH₂ on Si", "at": "N103 N105", "modes": 2, "harmonic_per_cm": {"r²SCAN+rVV10": 3424, "rev-vdW-DF2": 3307, "PBEsol": 3268, "HSE06-D3(BJ)": 3471}, "range_per_cm": [3424, 3430], "with_anharmonicity_per_cm": 3258, "harmonic_with_D_per_cm": 2480, "bond_Å": {"r²SCAN+rVV10": 1.017, "rev-vdW-DF2": 1.027, "PBEsol": 1.032, "HSE06-D3(BJ)": 1.015}, "force_constant_eV_per_Å2": 39.5, "hydrogen_bond": "2.13 Å from H to N"}, {"assignment": "scissor of NH₂ on Si", "at": "N103 N105", "modes": 2, "harmonic_per_cm": {"r²SCAN+rVV10": 1585, "rev-vdW-DF2": 1542, "PBEsol": 1520, "HSE06-D3(BJ)": 1593}, "range_per_cm": [1585, 1598], "harmonic_with_D_per_cm": 1178}, {"assignment": "rock of NH₂ on Si", "at": "N103 N105", "modes": 2, "harmonic_per_cm": {"r²SCAN+rVV10": 933, "rev-vdW-DF2": 921, "PBEsol": 922, "HSE06-D3(BJ)": 942}, "range_per_cm": [927, 933], "harmonic_with_D_per_cm": 733, "normal_intensity_km_per_mol": {"r²SCAN+rVV10": 0.1, "rev-vdW-DF2": 0.2, "PBEsol": 0.6, "HSE06-D3(BJ)": 0.2}}, {"assignment": "Si–N stretch of NH₂ on Si", "at": "N103 N105", "modes": 2, "harmonic_per_cm": {"r²SCAN+rVV10": 841, "rev-vdW-DF2": 816, "PBEsol": 823, "HSE06-D3(BJ)": 850}, "range_per_cm": [810, 843], "by_field_per_cm": {"normal": 842, "in_plane": 832}, "harmonic_with_D_per_cm": 806, "bond_Å": {"r²SCAN+rVV10": 1.729, "rev-vdW-DF2": 1.742, "PBEsol": 1.738, "HSE06-D3(BJ)": 1.727}, "force_constant_eV_per_Å2": 19.7}], "strongest_left_out_for_their_coupling": ["wag of NH₂ on Si", "torsion of NH₂ on Si"], "agreement": "rev-vdW-DF2's wavenumbers lie a mean 2.7% below r²SCAN+rVV10's, and it agrees on the order of 2 of 2 pairs of bands 20 to 200 cm⁻¹ apart. PBEsol's wavenumbers lie a mean 2.9% below r²SCAN+rVV10's, and it agrees on the order of 2 of 2 pairs of bands 20 to 200 cm⁻¹ apart. HSE06-D3(BJ)'s wavenumbers lie a mean 1.1% above r²SCAN+rVV10's, and it agrees on the order of 2 of 2 pairs of bands 20 to 200 cm⁻¹ apart.", "positions_Å": "Si79 1.33 9.18 11.59; Si81 -0.86 11.08 11.59; N103 1.28 8.92 13.30; N105 -0.91 10.83 13.30; H112 -1.82 11.07 13.69; H113 0.37 9.16 13.69; H115 1.99 9.43 13.82; H117 -0.20 11.34 13.82"}, "after_the_step": {"moving_atoms": "Si₃C₃H₁₂N₂", "modes_given": "37 of 60", "bands": [{"assignment": "antisymmetric N–H stretch of hydrogen-bonded NH₂ on Si", "at": "N105", "modes": 1, "harmonic_per_cm": {"r²SCAN+rVV10": 3553, "rev-vdW-DF2": 3439, "PBEsol": 3435, "HSE06-D3(BJ)": 3602}, "with_anharmonicity_per_cm": 3396, "harmonic_with_D_per_cm": 2610, "bond_Å": {"r²SCAN+rVV10": 1.013, "rev-vdW-DF2": 1.023, "PBEsol": 1.026, "HSE06-D3(BJ)": 1.011}, "force_constant_eV_per_Å2": 40.8, "hydrogen_bond": "2.39 Å from H to C"}, {"assignment": "symmetric N–H stretch of hydrogen-bonded NH₂ on Si", "at": "N105", "modes": 1, "harmonic_per_cm": {"r²SCAN+rVV10": 3431, "rev-vdW-DF2": 3313, "PBEsol": 3275, "HSE06-D3(BJ)": 3480}, "with_anharmonicity_per_cm": 3264, "harmonic_with_D_per_cm": 2486, "bond_Å": {"r²SCAN+rVV10": 1.017, "rev-vdW-DF2": 1.028, "PBEsol": 1.032, "HSE06-D3(BJ)": 1.015}, "force_constant_eV_per_Å2": 39.3, "hydrogen_bond": "2.14 Å from H to N"}, {"assignment": "N–H stretch of hydrogen-bonded NH on two Si", "at": "N103", "modes": 1, "harmonic_per_cm": {"r²SCAN+rVV10": 3353, "rev-vdW-DF2": 3233, "PBEsol": 3177, "HSE06-D3(BJ)": 3405}, "with_anharmonicity_per_cm": 3180, "harmonic_with_D_per_cm": 2447, "normal_intensity_km_per_mol": {"r²SCAN+rVV10": 0.8, "rev-vdW-DF2": 1.0, "PBEsol": 1.7, "HSE06-D3(BJ)": 0.4}, "bond_Å": {"r²SCAN+rVV10": 1.025, "rev-vdW-DF2": 1.035, "PBEsol": 1.041, "HSE06-D3(BJ)": 1.022}, "force_constant_eV_per_Å2": 36.9, "hydrogen_bond": "2.12 Å from H to N"}, {"assignment": "antisymmetric C–H stretch of CH₃ on Si", "at": "C122 C126 C130", "modes": 6, "harmonic_per_cm": {"r²SCAN+rVV10": 3095, "rev-vdW-DF2": 3004, "PBEsol": 3033, "HSE06-D3(BJ)": 3123}, "range_per_cm": [3078, 3110], "by_field_per_cm": {"normal": 3090, "in_plane": 3098}, "with_anharmonicity_per_cm": 2967, "harmonic_with_D_per_cm": 2289, "normal_intensity_km_per_mol": {"r²SCAN+rVV10": 26, "rev-vdW-DF2": 23, "PBEsol": 15, "HSE06-D3(BJ)": 20}, "in_plane_intensity_km_per_mol": {"PBEsol": 49}, "bond_Å": {"r²SCAN+rVV10": 1.094, "rev-vdW-DF2": 1.103, "PBEsol": 1.104, "HSE06-D3(BJ)": 1.093}, "force_constant_eV_per_Å2": 30.0}, {"assignment": "symmetric C–H stretch of CH₃ on Si", "at": "C122 C126 C130", "modes": 3, "harmonic_per_cm": {"r²SCAN+rVV10": 3007, "rev-vdW-DF2": 2924, "PBEsol": 2944, "HSE06-D3(BJ)": 3033}, "range_per_cm": [3001, 3014], "by_field_per_cm": {"normal": 3012, "in_plane": 3005}, "with_anharmonicity_per_cm": 2879, "harmonic_with_D_per_cm": 2161, "normal_intensity_km_per_mol": {"r²SCAN+rVV10": 6.2, "rev-vdW-DF2": 5.6, "PBEsol": 4.1, "HSE06-D3(BJ)": 4.7}, "in_plane_intensity_km_per_mol": {"PBEsol": 13}, "bond_Å": {"r²SCAN+rVV10": 1.094, "rev-vdW-DF2": 1.104, "PBEsol": 1.104, "HSE06-D3(BJ)": 1.094}, "force_constant_eV_per_Å2": 29.9}, {"assignment": "scissor of NH₂ on Si", "at": "N105", "modes": 1, "harmonic_per_cm": {"r²SCAN+rVV10": 1596, "rev-vdW-DF2": 1556, "PBEsol": 1530, "HSE06-D3(BJ)": 1606}, "harmonic_with_D_per_cm": 1184}, {"assignment": "antisymmetric deformation of CH₃ on Si", "at": "C122 C126 C130", "modes": 6, "harmonic_per_cm": {"r²SCAN+rVV10": 1456, "rev-vdW-DF2": 1416, "PBEsol": 1389, "HSE06-D3(BJ)": 1460}, "range_per_cm": [1432, 1466], "by_field_per_cm": {"normal": 1460, "in_plane": 1454}, "harmonic_with_D_per_cm": 1050, "normal_intensity_km_per_mol": {"r²SCAN+rVV10": 5.8, "rev-vdW-DF2": 5.5, "PBEsol": 6.7, "HSE06-D3(BJ)": 6.2}, "in_plane_intensity_km_per_mol": {"PBEsol": 16}}, {"assignment": "bend of NH on two Si", "at": "N103", "modes": 1, "harmonic_per_cm": {"r²SCAN+rVV10": 1284, "rev-vdW-DF2": 1257, "PBEsol": 1255, "HSE06-D3(BJ)": 1299}}, {"assignment": "umbrella of CH₃ on Si", "at": "C122 C126 C130", "modes": 3, "harmonic_per_cm": {"r²SCAN+rVV10": 1265, "rev-vdW-DF2": 1238, "PBEsol": 1210, "HSE06-D3(BJ)": 1274}, "range_per_cm": [1255, 1273], "by_field_per_cm": {"normal": 1272, "in_plane": 1263}, "harmonic_with_D_per_cm": 1001, "normal_intensity_km_per_mol": {"r²SCAN+rVV10": 36, "rev-vdW-DF2": 33, "PBEsol": 29, "HSE06-D3(BJ)": 30}, "in_plane_intensity_km_per_mol": {"PBEsol": 110}}, {"assignment": "antisymmetric Si–N stretch of NH on two Si", "at": "N103", "modes": 1, "harmonic_per_cm": {"r²SCAN+rVV10": 953, "rev-vdW-DF2": 916, "PBEsol": 933, "HSE06-D3(BJ)": 967}, "harmonic_with_D_per_cm": 835, "bond_Å": {"r²SCAN+rVV10": 1.733, "rev-vdW-DF2": 1.747, "PBEsol": 1.742, "HSE06-D3(BJ)": 1.73}, "force_constant_eV_per_Å2": 18.2}, {"assignment": "rock of NH₂ on Si", "at": "N105", "modes": 1, "harmonic_per_cm": {"r²SCAN+rVV10": 934, "rev-vdW-DF2": 926, "PBEsol": 921, "HSE06-D3(BJ)": 945}, "harmonic_with_D_per_cm": 743}, {"assignment": "rock of CH₃ on Si", "at": "C122 C126 C130", "share_percent": 72, "modes": 3, "harmonic_per_cm": {"r²SCAN+rVV10": 855, "rev-vdW-DF2": 837, "PBEsol": 827, "HSE06-D3(BJ)": 861}, "range_per_cm": [850, 865], "by_field_per_cm": {"normal": 850, "in_plane": 855}, "harmonic_with_D_per_cm": 733}, {"assignment": "Si–N stretch of NH₂ on Si", "at": "N105", "share_percent": 69, "mixed_with": "motion of the slab's own bonds (16%)", "modes": 1, "harmonic_per_cm": {"r²SCAN+rVV10": 834, "rev-vdW-DF2": 811, "PBEsol": 814, "HSE06-D3(BJ)": 843}, "bond_Å": {"r²SCAN+rVV10": 1.726, "rev-vdW-DF2": 1.739, "PBEsol": 1.734, "HSE06-D3(BJ)": 1.724}, "force_constant_eV_per_Å2": 19.9}, {"assignment": "rock of CH₃ on Si", "at": "C122 C126 C130", "share_percent": 53, "mixed_with": "antisymmetric Si–C stretch of CH₃ on Si (17%)", "modes": 2, "harmonic_per_cm": {"r²SCAN+rVV10": 775, "rev-vdW-DF2": 763, "PBEsol": 756, "HSE06-D3(BJ)": 782}, "range_per_cm": [765, 781], "harmonic_with_D_per_cm": 639}, {"assignment": "wag of NH₂ on Si", "at": "N105", "share_percent": 67, "coupling_percent": 5, "modes": 1, "harmonic_per_cm": {"r²SCAN+rVV10": 717, "rev-vdW-DF2": 715, "PBEsol": 714, "HSE06-D3(BJ)": 728}}, {"assignment": "Si–C stretch of CH₃ on Si", "at": "C122 C126 C130", "share_percent": 41, "mixed_with": "rock of CH₃ on Si (26%)", "modes": 3, "harmonic_per_cm": {"r²SCAN+rVV10": 680, "rev-vdW-DF2": 666, "PBEsol": 665, "HSE06-D3(BJ)": 685}, "range_per_cm": [667, 692], "harmonic_with_D_per_cm": 598, "bond_Å": {"r²SCAN+rVV10": 1.875, "rev-vdW-DF2": 1.886, "PBEsol": 1.88, "HSE06-D3(BJ)": 1.875}, "force_constant_eV_per_Å2": 14.3}, {"assignment": "rock of CH₃ on Si", "at": "C122 C126 C130", "share_percent": 46, "mixed_with": "antisymmetric Si–C stretch of CH₃ on Si (21%); motion of the slab's own bonds (16%)", "coupling_percent": 12, "modes": 2, "harmonic_per_cm": {"r²SCAN+rVV10": 662, "rev-vdW-DF2": 653, "PBEsol": 649, "HSE06-D3(BJ)": 669}, "range_per_cm": [661, 677], "normal_intensity_km_per_mol": {"r²SCAN+rVV10": 2.0, "rev-vdW-DF2": 2.7, "PBEsol": 3.7, "HSE06-D3(BJ)": 1.1}}], "strongest_left_out_for_their_coupling": ["symmetric Si–C stretch of CH₃ on Si", "torsion of NH₂ on Si", "skeletal bend at Si on three C and N"], "agreement": "rev-vdW-DF2's wavenumbers lie a mean 2.4% below r²SCAN+rVV10's, and it agrees on the order of 27 of 27 pairs of bands 20 to 200 cm⁻¹ apart. PBEsol's wavenumbers lie a mean 2.9% below r²SCAN+rVV10's, and it agrees on the order of 27 of 27 pairs of bands 20 to 200 cm⁻¹ apart. HSE06-D3(BJ)'s wavenumbers lie a mean 1.0% above r²SCAN+rVV10's, and it agrees on the order of 27 of 27 pairs of bands 20 to 200 cm⁻¹ apart."}, "difference_spectrum": {"about": "r²SCAN+rVV10's harmonic spectrum of the moving groups alone, after the step less before, for a field along the normal, with Gaussian lines 20 cm⁻¹ wide at half height. These are its largest peaks above 1020 cm⁻¹ that come from the bands given, each as the km/mol of one line of the same height. A band that only shifts makes a loss beside a gain, though one of the two can be too low or too weak to be listed. Gases aren't included. Nor are any groups that were held, whose intensities can change by as much or more, as an adsorbate screens or turns them.", "peaks": [{"per_cm": 3553, "mostly": "antisymmetric N–H stretch of hydrogen-bonded NH₂ on Si"}, {"per_cm": 3437, "mostly": "symmetric N–H stretch of hydrogen-bonded NH₂ on Si"}, {"per_cm": 3420, "mostly": "symmetric N–H stretch of hydrogen-bonded NH₂ on Si"}, {"per_cm": 3086, "mostly": "antisymmetric C–H stretch of CH₃ on Si"}, {"per_cm": 3012, "gain": 6.1, "mostly": "symmetric C–H stretch of CH₃ on Si"}, {"per_cm": 1607, "mostly": "scissor of NH₂ on Si"}, {"per_cm": 1584, "mostly": "scissor of NH₂ on Si"}, {"per_cm": 1464, "gain": 4.2, "mostly": "antisymmetric deformation of CH₃ on Si"}, {"per_cm": 1280, "mostly": "bend of NH on two Si"}], "held_groups": "By PBEsol's forces in fields of ±0.1 V/Å, and with each bond as a local mode, the held bonds' stretches' summed normal intensity goes from 24 to 32 km/mol for 14 N–H."}, "run_times": ["r²SCAN+rVV10 relaxation in VASP, after a rough warm-up in PBEsol, 2 runs (120 to 132 atoms): 450 to 455 s each on 32 vCPUs (AMD EPYC, Intel Xeon).", "r²SCAN+rVV10 force constants and dipole derivatives by finite differences in VASP, after a rough warm-up in PBEsol, 8 runs (120 to 132 atoms): 661 to 4,538 s each on 32 vCPUs (AMD EPYC, Intel Xeon).", "rev-vdW-DF2 relaxation in VASP, after a rough warm-up in PBEsol, 2 runs (120 to 132 atoms): 601 to 716 s each on 16 vCPUs (AMD EPYC).", "rev-vdW-DF2 force constants and dipole derivatives by finite differences in VASP, after a rough warm-up in PBEsol, 6 runs (120 to 132 atoms): 666 to 5,351 s each on 16 vCPUs (AMD EPYC, Intel Xeon).", "PBEsol relaxation in VASP, after a rough warm-up in PBEsol, 2 runs (120 to 132 atoms): 315 to 536 s each on 16 vCPUs (AMD EPYC).", "PBEsol force constants and dipole derivatives by finite differences in VASP, after a rough warm-up in PBEsol, 6 runs (120 to 132 atoms): 389 to 2,870 s each on 16 vCPUs (AMD EPYC, Intel Xeon).", "PBEsol Born charges by perturbation theory in VASP, after a rough warm-up in PBEsol, 2 runs (120 to 132 atoms): 1,522 to 2,741 s each on 16 vCPUs (AMD EPYC).", "PBEsol forces in two fields along the normal in VASP, after a rough warm-up in PBEsol, 2 runs (120 to 132 atoms): 310 to 321 s each on 16 vCPUs (AMD EPYC, Intel Xeon).", "HSE06-D3(BJ) relaxation in VASP, after a rough warm-up in PBEsol, 2 runs (120 to 132 atoms): 1,884 to 3,940 s each on 32 vCPUs (AMD EPYC).", "HSE06-D3(BJ) force constants and dipole derivatives by finite differences in VASP, after a rough warm-up in PBEsol, 8 runs (120 to 132 atoms): 3,010 to 16,484 s each on 32 vCPUs (AMD EPYC, Intel Xeon)."]}